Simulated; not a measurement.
{"formula": "BaSeS3", "space_group": "Pnma", "property": "lattice thermal conductivity", "of": {"temperature_K": 300}, "method": {"name": "the phonons' Boltzmann equation with three-phonon, four-phonon and isotope scattering, and wave-like tunnelling between branches, on forces from r²SCAN+rVV10", "program": "The DFT code, phono3py 4.13 and FourPhonon 1.3, with our own scripts for the force constants", "known_error": "In our test of r²SCAN near 300 K on 44 crystals that are bonded in three dimensions, it lay typically 13% above single crystals' measured values and 50% above polycrystals', and one in ten was off by a factor of 2."}, "notes": ["The crystal is taken as perfectly ordered, and any mixing of its elements on one kind of site, as in a solid solution, would usually lower the conductivity, and greatly if their masses differ widely.", "The conductivity is a mean over directions, for the perfect lattice as it is at 0 K, whether or not that survives to this temperature.", "The force constants were fitted to the forces in 70 randomly displaced supercells, with Born charges found by perturbation theory with r²SCAN.", "The strongest bonds set the cubic forces' share, which says little of a loosely held atom.", "The carriers' medians are weighted by the heat that each mode carries, and that of the free path needn't be the product of the other two. These medians follow whichever modes still carry the heat, so more scattering can raise them.", "Branches are counted from the lowest at each wavevector.", "The phonons' mesh has 315 wavevectors, and a listed mode's share of the heat is that of all its equivalent wavevectors together. The modes nearest Γ also stand for the longer waves that the mesh misses, so their shares, and those of the lowest frequencies, depend on the mesh.", "Tunnelling between branches is in the conductivity, and is left out of the shares of the heat and of the medians.", "An element's sites are numbered in the order in which the structure lists them.", "Wavevectors q are in the reciprocal axes of the conventional cell.", "The remaining notes are on the crystal's structure and ground state.", "The gap in r²SCAN+rVV10 is typically 20 to 30% too narrow, by our tests."], "structure": {"cell": {"a": 7.197, "b": 6.701, "c": 10.93}, "sites": [["Ba", "4c", 0.2473, 0.25, 0.0846], ["Se", "4c", 0.0056, 0.25, 0.7453], ["S", "4c", 0.142, 0.25, 0.5646], ["S", "8d", 0.1323, 0.5084, 0.8382]], "relaxed_in": "r²SCAN+rVV10", "starting_structure": "a calculated one from the Alexandria database"}, "values": {"conductivity_W_per_m_K": 1.2, "conductivity_by_axis_W_per_m_K": {"a": 1.1, "b": 1.3, "c": 1.2}, "isotopically_pure_conductivity_W_per_m_K": 1.2, "conductivity_in_100_nm_grains_W_per_m_K": 0.96, "conductivity_by_axis_within_one_100_nm_grain_W_per_m_K": {"a": 0.82, "b": 1.1, "c": 0.97}, "frequency_below_which_heat_is_carried_in_100_nm_grains_cm-1": {"50%": 41, "90%": 132}, "percent_of_heat_by_the_lowest_three_branches_in_100_nm_grains": 57, "lattice_thermal_diffusivity_mm2_per_s": 0.83, "isochoric_heat_capacity_MJ_per_m3_K": 1.46, "heat_carriers": {"median_free_path_nm": 18, "median_speed_km_per_s": 2.0, "median_lifetime_ps": 8.0, "percent_of_heat_capacity_that_carries_half_the_heat": 0.84}, "frequency_below_which_heat_is_carried_cm-1": {"50%": 34, "90%": 113}, "percent_of_heat_by_frequency_cm-1": {"0 to 25": 29, "25 to 50": 37, "50 to 75": 15, "75 to 100": 6, "100 to 125": 4, "125 to 150": 2, "150 to 175": 1, "175 to 200": 0, "200 to 225": 1, "over 225": 4}, "percent_of_heat_by_branch": {"1": 21, "2": 18, "3": 26, "4": 3, "5": 4, "6": 2, "7 to 60": 25}, "modes_that_carry_the_most_heat": [{"branch": 3, "at": "q = (1/7, 0, 0)", "equivalent_wavevectors": 2, "frequency_cm-1": 20, "speed_km_per_s": 3.0, "lifetime_ps": 51, "percent_of_heat": 4.5}, {"branch": 3, "at": "q = (0, 0, 1/5)", "equivalent_wavevectors": 2, "frequency_cm-1": 24, "speed_km_per_s": 3.9, "lifetime_ps": 27, "percent_of_heat": 3.6}, {"branch": 3, "at": "q = (1/7, 0, 1/5)", "equivalent_wavevectors": 4, "frequency_cm-1": 34, "speed_km_per_s": 3.6, "lifetime_ps": 18, "percent_of_heat": 3.4}, {"branch": 3, "at": "q = (0, 1/9, 1/5)", "equivalent_wavevectors": 4, "frequency_cm-1": 33, "speed_km_per_s": 3.9, "lifetime_ps": 13, "percent_of_heat": 2.8}, {"branch": 3, "at": "q = (1/7, 1/9, 1/5)", "equivalent_wavevectors": 8, "frequency_cm-1": 39, "speed_km_per_s": 3.4, "lifetime_ps": 8.0, "percent_of_heat": 2.4}, {"branch": 3, "at": "q = (0, 1/9, 0)", "equivalent_wavevectors": 2, "frequency_cm-1": 25, "speed_km_per_s": 4.3, "lifetime_ps": 15, "percent_of_heat": 2.1}, {"branch": 3, "at": "q = (1/7, 1/9, 0)", "equivalent_wavevectors": 4, "frequency_cm-1": 30, "speed_km_per_s": 3.7, "lifetime_ps": 9.4, "percent_of_heat": 1.9}, {"branch": 1, "at": "q = (1/7, 1/9, 0)", "equivalent_wavevectors": 4, "frequency_cm-1": 19, "speed_km_per_s": 2.1, "lifetime_ps": 28, "percent_of_heat": 1.9}], "heat_capacity_weighted_anharmonic_linewidth_percent_of_frequency": 3.5, "cubic_forces_at_classical_thermal_displacements_percent_of_harmonic": 19, "four_phonon_percent_of_heat_carrying_phonons_scattering": 8, "tunnelling_percent_of_conductivity": 12}, "ground_state": {"method": "r²SCAN+rVV10", "program": "dft", "energy_above_hull_meV_per_atom": 35, "magnetic_order": "none"}, "notes_on_the_results": {"notes": ["The conductivity would be 8% higher without four-phonon scattering, and unchanged in the relaxation-time approximation.", "Our own correction for the longest sound waves, which phono3py's mesh samples poorly, gives 14% of the conductivity.", "The grains' walls are taken to scatter every phonon. The conductivity in grains includes 0.15 W/(m K) of tunnelling, which was calculated again with the walls' scattering added to the modes' widths. The values by axis within one grain include tunnelling.", "Tunnelling isn't calculated again for the mean values without four-phonon scattering and with one isotope of each element, but is held at 0.15 W/(m K).", "By the fitted force constants, the lowest optical mode at Γ is 55 cm⁻¹, moving the atoms mostly along b, with 78% of its kinetic energy on Ba and 19% on S (12% on S2); and the lowest mode of the waves that double the cell, at q = (0, 0, 1/2), is 32 cm⁻¹, moving the atoms mostly along b, with 50% of its kinetic energy on Ba, 28% on S (18% on S2) and 22% on Se. Under 40 cm⁻¹ the fit can be off by tens of cm⁻¹, and can hide a weak instability. A mode can be low because its atoms are heavy, so these shares needn't show which atom is held most loosely.", "A separate calculation of its harmonic spectrum, by frozen waves, found no imaginary mode at its own wavevectors."]}, "run_times": {"this_property": ["Drawing of randomly displaced supercells: 2 s on 4 vCPUs (AMD EPYC).", "r²SCAN+rVV10 single point, 74 runs: from 9 s (60 atoms, 6 k-points) to 55 s (100 atoms, 12 k-points) on 16 vCPUs, summing to 26 min.", "r²SCAN DFPT permittivity and Born charges with their ground state (20 atoms, 36 k-points, further k-points of its own for the field's response): 64 s on 16 vCPUs (AMD EPYC).", "phono3py and FourPhonon, phonon Boltzmann transport with three-phonon scattering and randomly sampled four-phonon processes, after a fit of force constants to given forces (20 atoms, 315 three-phonon q-points): 4.6 min on 16 vCPUs (AMD EPYC).", "Together these used 8.4 vCPU-hours."]}}